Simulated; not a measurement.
{"formula": "GeSi2O6", "space_group": "C2/c", "property": "point defect", "of": {"defect": "Si on Ge's site"}, "method": {"name": "HSE06 supercell at one k-point, with the atoms held where r²SCAN left them after a search in PBEsol, and corrected for its size", "program": "VASP 6.6.1, with our DFT code for the band gap and the permittivities, and pydefect 0.10.1 for the correction"}, "notes": ["Charges from +2 to −2 were calculated, in a supercell of 72 atoms whose images lie 10.5 Å apart. There, at one mean-value k-point, away from Γ, VASP relaxed 13 defect structures with PBEsol, and then, with r²SCAN, the best at each charge that the defect held. A relaxation stops, often at its first step in the second functional, once it is predicted to gain under 4 meV more in the first or 8 meV in the second, and that gain is counted. One that runs out of steps may have up to 50 meV left. The size correction (after Kumagai and Oba) uses a static permittivity of 3.7 to 5.1 by axis.", "An electron that might trap itself beside it wasn't sought.", "The remaining notes are on the crystal's structure and ground state.", "The gap in r²SCAN is typically 20 to 30% too narrow, by our tests."], "caution": "Some of these results are doubtful; see the notes after them.", "values": {"stable_charges": null, "transition_levels": null}, "structure": {"cell": {"a": 10.458, "b": 10.718, "c": 5.202, "beta": 120.38}, "sites": [["Ge", "4e", 0, 0.2088, 0.25], ["Si", "8f", 0.2117, 0.4201, 0.2928], ["O", "8f", 0.1145, 0.1161, 0.5543], ["O", "8f", 0.1092, 0.297, 0.1539], ["O", "8f", 0.1745, 0.4807, 0.5319]], "relaxed_in": "r²SCAN", "starting_structure": "a calculated one from the Alexandria database"}, "ground_state": {"method": "r²SCAN", "program": "our DFT code", "energy_above_hull_meV_per_atom": 42, "magnetic_order": "none"}, "notes_on_the_results": {"notes": ["VASP then ran HSE06 on two of the defect's structures and on the perfect cell, with the atoms held. Those are the states that were stable in r²SCAN or might become so, and the hybrid hasn't tested any other charge. The valence-band top is the perfect cell's highest level, moved by r²SCAN's step from its k-point to the true top, and the gap of 6.6 eV is HSE06's by our DFT code.", "Its levels in HSE06 aren't settled, since the study in r²SCAN, with self-interaction taken out, traps a hole on it, and the hybrid binds it less than that study does, and by under 0.6 eV if at all, on a structure from that study.", "Counting from the valence-band top, the study from r²SCAN's energies, in the same gap, has (+1/0) at 0.73 eV. That study's energy at a charge of +1 isn't plain r²SCAN's, whose self-interaction tends to spread a carrier. The trapped hole's energy is taken from its orbital, as calculated in the same structure without that carrier. Not all of that study's levels are settled.", "These further numbers aren't settled. By HSE06's own states, at +1 and 0, (+1/0) lies 0.35 eV inside the valence band, and the charge is 0 throughout the gap.", "The remaining notes are on the crystal's structure and ground state.", "The crystal's relaxation moved far from the starting structure."], "on_the_method": {"known_error": "This sort of defect wasn't checked systematically, but donors' levels deeper than 0.1 eV were 0.3 eV from measured ones on average, and anion vacancies' 0.5 eV."}}, "run_times": {"this_property": ["Our DFT code, r²SCAN single point (18 atoms, 45 k-points): 8 s on 4 vCPUs (Intel Xeon 6975P-C).", "Our DFT code, HSE06 single point (18 atoms, 24 k-points): 36 s on 16 vCPUs (AMD EPYC).", "Our DFT code, r²SCAN single point with band energies (18 atoms, 90 k-points, bands at 4 k-points): 16 s on 4 vCPUs (AMD EPYC).", "Our DFT code, r²SCAN DFPT Γ-point phonons, permittivity and Born charges with their ground state (18 atoms, 45 k-points, further k-points of its own for the field's response): 29 s on 16 vCPUs (AMD EPYC).", "pydefect, finite-size charge corrections, 18 runs: 2 to 4 s each on 4 vCPUs (Intel Xeon), summing to 43 s.", "Its runs, timed or not, include those on the perfect crystal, and the semilocal search for the defect's structures."]}}